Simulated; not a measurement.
{"formula": "RbBiClF3", "space_group": "C2/m", "property": "electric field gradients and quadrupole couplings", "method": {"name": "r²SCAN", "program": "dft", "known_error": "In our tests on 74 crystals, 83 quadrupole couplings of various elements lay typically 10% from the measured ones, and within 25% four times in five, though small ones can be far off."}, "notes": ["The gradients are for atoms at rest. Vzz is the tensor's principal value of largest size. A coupling is the size of eQVzz/h, for the isotope's tabulated quadrupole moment Q (Stone, IAEA, INDC(NDS)-0833, 2021, and for Bi arXiv:2503.19488). A site's number counts its element's sites in the structure's order. The gradients are calculated with harder PAW data than usual, which can change the gradients at elements other than Bi by about a tenth.", "Spin–orbit coupling is left out, which can move the gradients at and beside Bi. In our tests it moved some heavy elements' by next to nothing, and Bi's in Bi₂Se₃ by over half.", "The remaining notes are on the crystal's structure and ground state.", "Without spin–orbit coupling, the gap in r²SCAN of a compound of Pb, Bi or Po can be far wider than the real one, as it is in PbTe and Bi₂Te₃.", "With spin–orbit coupling a gap in r²SCAN is usually too narrow, so it needn't be nearer the real one than the gap without."], "caution": "Some of these results are doubtful; see the notes after them.", "structure": {"cell": {"a": 14.648, "b": 4.313, "c": 9.204, "beta": 103.71}, "sites": [["Rb", "4i", 0.1153, 0, 0.4069], ["Bi", "4i", 0.3541, 0, 0.1923], ["Cl", "4i", 0.1534, 0, 0.0673], ["F", "4i", 0.1303, 0, 0.7266], ["F", "4i", 0.3083, 0, 0.393], ["F", "4i", 0.4957, 0, 0.3178]], "relaxed_in": "r²SCAN", "starting_structure": "a calculated one from the Alexandria database"}, "values": {"sites": {"Rb": {"Vzz_1e21_V_per_m2": 2.29, "asymmetry": 0.39, "isotope": "87Rb", "quadrupole_coupling_size_MHz": 7.39, "highest_NQR_line_MHz": 3.79}, "Bi": {"Vzz_1e21_V_per_m2": -32.8, "asymmetry": 0.95, "Vzz_axis": "at 42° to its shortest bond (to F)", "isotope": "209Bi", "quadrupole_coupling_size_MHz": 335, "highest_NQR_line_MHz": 51.5}, "Cl": {"Vzz_1e21_V_per_m2": 2.92, "asymmetry": 0.6, "isotope": "35Cl", "quadrupole_coupling_size_MHz": 5.77, "highest_NQR_line_MHz": 3.05}, "F1": {"Vzz_1e21_V_per_m2": 8.88, "asymmetry": 0.25}, "F2": {"Vzz_1e21_V_per_m2": 10.1, "asymmetry": 0.12}, "F3": {"Vzz_1e21_V_per_m2": 8.09, "asymmetry": 0.1}}}, "ground_state": {"method": "r²SCAN", "program": "dft", "energy_above_hull_meV_per_atom": 37, "magnetic_order": "none"}, "notes_on_the_results": {"notes": ["By Löwdin's projections, Bi's p orbital along the axis of Vzz holds 0.53 electrons, and the two across it 0.44 each on average. These counts move charge from anions to cations, so they compare only between sites with like neighbours, and to about 0.03 electron. In our tests an imbalance of under 0.2 electron followed the gradient poorly.", "Where the asymmetry is near 1, Vzz's sign and axis say little.", "The remaining notes are on the crystal's structure and ground state.", "The crystal's relaxation began in space group P-1 with 12 atoms in the primitive cell, and ended within 0.03 Å of the higher symmetry of space group C2/m."]}, "run_times": {"this_property": ["r²SCAN single point with electric field gradients (12 atoms, 162 k-points, 800 eV cutoff): 43 s on 16 vCPUs (Intel Xeon).", "r²SCAN single point (12 atoms, 162 k-points): 20 s on 16 vCPUs (Intel Xeon).", "Together these used 17 vCPU-minutes."]}}